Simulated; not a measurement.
{"property": "formation energy and charge levels of a defect in a 2D semiconductor or insulator", "host": "monolayer PtSe₂ (1T)", "formula": "PtSe2", "defect": "In on a site of Se", "symbol": "In_Se", "series": ["Atoms on a site of Se, in monolayer PtSe₂, with what is put in changing", "Monolayers with In on the site of an anion, with the host changing"], "method": "Plane-wave PAW DFT in our DFT code, on a free-standing monolayer that repeats only in its plane, with no symmetry and no vibrations. r²SCAN+rVV10 made 97 rough relaxations in a cell of 36 sites at one k-point, from different sites, remade bonds, random moves and net spins, and from the lowest neutral shapes among 120 relaxations in the learned potential PET-MAD and in another. r²SCAN+rVV10 relaxed the lowest few at each charge in the main cell of 75 sites at Γ, and HSE06, which has no dispersion here, relaxed the lowest few of those, and each charge's shape at the next. r²SCAN+rVV10 also tried HSE06's lowest. rev-vdW-DF2 relaxed only r²SCAN+rVV10's lowest, or failing that HSE06's. Each of these three functionals has its own lattice, which is held. Forces were brought under 0.025 eV/Å. The charges from −2 to +2 were tried. The screened hybrid is a single point on HSE06's structure. It is r²SCAN with a share of exact exchange that follows the sheet's calculated screening, from 6% at short range to 100% at long range. Spin–orbit coupling is only in the values that name it, which are single points with any moment along the normal. Each listed charge's lowest state in the main cell was tested by our DFT code's search for lower electronic states. A charged cell is corrected to a lone defect by our own form of the dielectric-slab correction (after Komsa and others, Phys. Rev. X 4, 031044), with r²SCAN+rVV10's static polarisabilities and the far atoms' potentials. The large cell has 192 sites.", "lab_check_and_known_error": "This kind missed its lab check for levels, sites and ionisation energies, and passed it for the type of doping. The levels were measured by tunnelling in Mo and W dichalcogenides on substrates, while these sheets are free, and are themselves uncertain by 0.1 to 0.35 eV. With spin–orbit shifts added, HSE06's one-electron levels missed 21 measured depths by 0.30 eV on average (14% of the gap, against a mark of 10%), mostly by being shallower, and ordered 87% of clearly different pairs rightly. Its charge transition levels missed 12 by 0.29 eV (15%), the screened hybrid's by 0.27 (14%), and both ordered only 55% rightly. HSE06 had the measured type of doping in 24 of 26 cases, and the site, shape or spin in 10 of 14, some of them measured on thicker crystals, and two hosts' ionisation energies missed by 3% on average. Before doubtful measurements were set aside those were 25 of 29, 10 of 15 and, for three hosts, 6%. No formation energy was checked against a measurement. In r²SCAN+rVV10, and mostly in Mo and W dichalcogenides, a cell about twice as large moved formation energies and levels by 0.02 eV on average (under 1% of the mean energy or gap), though a shallow carrier's can move by 0.2. In that functional VASP repeated 49 formation energies to 0.02 eV on average (0.7% of their mean size), and 99 levels to under 0.01 eV (0.3% of the gap). In 59 cases from across this kind, a search with three times the starts found an HSE06 state that was over 0.1 eV lower (4% of a typical gap) at 10 of 195 charges, by up to 0.85 eV, though at none in a Mo or W dichalcogenide.", "definitions": "A defect counts as named while its guests stay near their sites and no other atom leaves its own by most of a bond. Other defects of the same atoms, such as swaps, weren't searched in full. Charge transition levels are thermodynamic, between the lowest shapes and spins found at each charge, and include the weakly screened energy of charging a sheet in vacuum. Of the band gaps, only the screened hybrid's and G₀W₀'s have that energy too, so a level just beyond another method's edge (a negative depth) can be inside a free sheet's gap. The screened hybrid's depths can be a few tenths of an eV too large, as its gap is mostly wider than G₀W₀'s and lacks spin–orbit coupling. A substrate or a dielectric would narrow the gap, and make donors and acceptors shallower. A carrier spreads over the cell if its mean weight on the outer half of the atoms is over 60% of that on all. A charge that is only such a carrier isn't counted, and a method that doesn't hold a charge has no value for its levels. A defect that is positive at mid-gap acts as a donor, and one that is negative as an acceptor, while a neutral one may still be a deep trap. There two charges are given where a level lies within 0.1 eV, and a neutral defect's spread carrier counts as given up. The screening length is 2π times the in-plane polarisability. One-electron levels are Kohn–Sham eigenvalues above that method's valence band, aligned by the far atoms with no charge correction. They're among the ten bands on either side of the last filled one, less those that spread over the cell. Without spin or spin–orbit coupling each holds two electrons. HSE06's solid reservoirs have r²SCAN+rVV10's cells, which are scaled to its own minimum unless they hold layers, chains or molecules. In a limit that is rich in one of the host's elements, the monolayer sets the other's, and no further compound is considered. A method in which the monolayer is unstable against its elements has no such limits. Heights count from the bent sheet, and nearest atoms are in Å from the defect's middle, with z along the normal. Moments are Hirshfeld's. A small v is a vacancy.", "notes": ["HSE06 suits metals poorly, so its formation energies that rest on metallic Pt are less sure, though the levels don't rest on that. In HSE06, r²SCAN+rVV10 and rev-vdW-DF2 that metal has a cohesion of about 4.9, 6.1 and 5.9 eV an atom.", "In_Se(-2) fits the model of its charge poorly, so its correction is less sure.", "In HSE06 the level to the charge +2 lies well inside the valence band, and isn't listed."], "host_values": {"lattice_constants_Å": {"HSE06": [3.692], "r²SCAN+rVV10": [3.684], "rev-vdW-DF2": [3.719]}, "bonds_in_HSE06_Å": {"Pt–Se": [2.5]}, "band_gap_eV": {"HSE06": 1.98, "screened hybrid": 2.47, "r²SCAN+rVV10": 1.57, "rev-vdW-DF2": 1.3, "r²SCAN+rVV10 with spin–orbit coupling": 1.4, "G₀W₀ from r²SCAN, on HSE06's structure": 2.35}, "valence_band_from_the_vacuum_eV": {"HSE06": -6.13, "screened hybrid": -6.44, "r²SCAN+rVV10": -5.95, "rev-vdW-DF2": -5.86, "r²SCAN+rVV10 with spin–orbit coupling": -5.75}, "static_screening_length_in_r²SCAN+rVV10_Å": 45.9, "formation_energy_eV_per_formula_unit": {"HSE06": -1.55, "r²SCAN+rVV10": -1.06, "rev-vdW-DF2": -0.88}}, "formation_energy_when_neutral_eV": {"caution": "Some of these results are doubtful; see the notes after them.", "from solid In (I4/mmm) and solid Se (P3_121)": {"HSE06": 1.68, "r²SCAN+rVV10": 1.62, "rev-vdW-DF2": 1.57, "r²SCAN+rVV10 in the large cell": 1.72}, "on the two limits": "They are lower bounds, since a guest's own compounds with the host's elements may form first, which can raise them by several eV.", "Pt-rich, with In from solid In (I4/mmm)": {"HSE06": 0.91, "r²SCAN+rVV10": 1.08, "rev-vdW-DF2": 1.13}, "Se-rich, with In from solid In (I4/mmm)": {"HSE06": 1.68, "r²SCAN+rVV10": 1.62, "rev-vdW-DF2": 1.57}, "notes_on_the_results": {"caution": ["The defect overlaps its images, so this value depends on the cell's size. In r²SCAN+rVV10 it moves by +0.14 eV from Γ to the zone's boundary."]}}, "charge_with_the_Fermi_level_at_mid_gap": {"HSE06": "0", "screened hybrid": "0", "r²SCAN+rVV10": "0", "rev-vdW-DF2": "0"}, "charges_stable_within_the_gap": {"HSE06": [1, 0, -1], "screened hybrid": [1, 0, -1]}, "charge_transition_levels": [{"transition": "(+1/0)", "from_the_vacuum_eV": {"HSE06": -5.65, "screened hybrid": -5.75, "r²SCAN+rVV10": -5.62, "rev-vdW-DF2": -5.35, "r²SCAN+rVV10 with spin–orbit coupling": -5.62, "r²SCAN+rVV10 in the large cell": -5.59}, "above_the_valence_band_eV": {"HSE06": 0.48, "screened hybrid": 0.69, "r²SCAN+rVV10": 0.33, "rev-vdW-DF2": 0.51, "r²SCAN+rVV10 with spin–orbit coupling": 0.13, "r²SCAN+rVV10 in the large cell": 0.36}, "below_the_conduction_band_eV": {"HSE06": 1.5, "screened hybrid": 1.78, "r²SCAN+rVV10": 1.24, "rev-vdW-DF2": 0.79, "r²SCAN+rVV10 with spin–orbit coupling": 1.27, "r²SCAN+rVV10 in the large cell": 1.21}}, {"transition": "(0/-1)", "from_the_vacuum_eV": {"HSE06": -4.86, "screened hybrid": -4.84, "r²SCAN+rVV10": -4.81, "rev-vdW-DF2": -4.93, "r²SCAN+rVV10 with spin–orbit coupling": -4.81, "r²SCAN+rVV10 in the large cell": -4.84}, "above_the_valence_band_eV": {"HSE06": 1.27, "screened hybrid": 1.6, "r²SCAN+rVV10": 1.14, "rev-vdW-DF2": 0.93, "r²SCAN+rVV10 with spin–orbit coupling": 0.94, "r²SCAN+rVV10 in the large cell": 1.11}, "below_the_conduction_band_eV": {"HSE06": 0.71, "screened hybrid": 0.87, "r²SCAN+rVV10": 0.43, "rev-vdW-DF2": 0.38, "r²SCAN+rVV10 with spin–orbit coupling": 0.46, "r²SCAN+rVV10 in the large cell": 0.46}}, {"transition": "(-1/-2)", "from_the_vacuum_eV": {"HSE06": -3.75, "screened hybrid": -3.79, "r²SCAN+rVV10": -3.76, "rev-vdW-DF2": -3.76, "r²SCAN+rVV10 with spin–orbit coupling": -3.71, "r²SCAN+rVV10 in the large cell": -3.84}, "above_the_valence_band_eV": {"HSE06": 2.38, "screened hybrid": 2.65, "r²SCAN+rVV10": 2.19, "rev-vdW-DF2": 2.1, "r²SCAN+rVV10 with spin–orbit coupling": 2.04, "r²SCAN+rVV10 in the large cell": 2.11}, "below_the_conduction_band_eV": {"HSE06": -0.4, "screened hybrid": -0.17, "r²SCAN+rVV10": -0.62, "rev-vdW-DF2": -0.79, "r²SCAN+rVV10 with spin–orbit coupling": -0.64, "r²SCAN+rVV10 in the large cell": -0.53}}], "agreement_of_the_methods": "HSE06, r²SCAN+rVV10 and rev-vdW-DF2 agree on the sign of the formation energy from the elements, and span 0.11 eV, or 7% of the largest. HSE06, screened hybrid, r²SCAN+rVV10 and rev-vdW-DF2 agree on its charge at mid-gap. From the vacuum, the 4 functionals' (+1/0) levels span 0.40 eV, or 20% of HSE06's gap. From the vacuum, the 4 functionals' (0/-1) levels span 0.12 eV, or 6% of HSE06's gap. From the vacuum, the 4 functionals' (-1/-2) levels span 0.04 eV, or 2% of HSE06's gap.", "states": [{"charge": 1, "method": "HSE06", "net_spin_μB": 0, "structure": "One In lies 1.25 Å outwards from a site of Se, with 3 Pt at 3.30 (×2) and 3.32 Å.", "Bader_charges_e": ["In +0.61"], "one_electron_levels_in_the_gap_eV": {"HSE06": ["0.23: filled, 58% on Se, 26% on Pt, 16% on In", "1.47 (×2): empty, 57% on Se, 41% on Pt"], "r²SCAN+rVV10 with spin–orbit coupling": ["0.78 (×2): empty", "0.96 (×2): empty"]}, "charge_correction_eV": 0.78, "nearest_atoms": ["In 0.01 -0.01 2.46", "Pt -0.01 -2.03 -0.15", "Pt -1.77 1.02 -0.15", "Pt 1.76 1.02 -0.15", "Se 1.84 -1.06 -1.46", "Se -0.01 2.14 -1.46", "Se -1.86 -1.06 -1.46", "Se -1.78 3.11 1.23", "Se 1.80 -3.09 1.23", "Se 3.58 -0.01 1.23", "Se 1.77 3.11 1.23", "Se -1.81 -3.09 1.23", "Se -3.59 -0.01 1.23"], "next_states_found": [{"higher_by_eV": {"HSE06": 0.13}, "net_spin_μB": 2, "structure": "One In lies 0.13 Å outwards from a site of Se, with 3 Pt at 2.63 Å."}]}, {"charge": 0, "method": "HSE06", "net_spin_μB": 3, "structure": "One In lies 0.49 Å outwards from a site of Se, with 3 Pt at 2.79 Å.", "largest_moments_μB": ["In 0.51", "Se 0.39", "Se 0.39", "Se 0.39", "Pt 0.26", "Pt 0.26", "Pt 0.26"], "Bader_charges_e": ["In +0.70"], "one_electron_levels_in_the_gap_eV": {"HSE06": ["0.29 (×3): up, filled, 61% on Se, 26% on Pt, 13% on In", "1.44 (×2): down, empty, 60% on Se, 33% on Pt, 8% on In", "1.63: down, empty, 38% on Se, 34% on In, 27% on Pt"], "r²SCAN+rVV10 with spin–orbit coupling": ["0.13: filled", "0.16: filled", "0.33: filled", "0.77: empty", "0.96: empty", "1.11: empty"]}, "nearest_atoms": ["In 0.00 0.00 1.81", "Pt 0.00 -2.15 0.03", "Pt -1.86 1.07 0.03", "Pt 1.86 1.07 0.03", "Se 1.82 -1.05 -1.25", "Se 0.00 2.10 -1.25", "Se -1.82 -1.05 -1.25", "Se -1.86 3.20 1.31", "Se 3.70 0.01 1.31", "Se 1.86 3.20 1.31", "Se -1.85 -3.21 1.31", "Se -3.70 0.01 1.31", "Se 1.85 -3.21 1.31"], "next_states_found": [{"higher_by_eV": {"HSE06": 0.07}, "net_spin_μB": 1, "structure": "One In lies 0.15 Å outwards and 0.06 Å sideways from a site of Se, with 3 Pt at 2.60 and 2.66 (×2) Å."}]}, {"charge": -1, "method": "HSE06", "net_spin_μB": 0, "structure": "One In lies on a site of Se, with 3 Pt at 2.58 Å.", "Bader_charges_e": ["In +0.91"], "one_electron_levels_in_the_gap_eV": {"HSE06": ["0.63 (×2): filled, 68% on Se, 25% on Pt, 6% on In", "1.71: empty, 36% on Se, 34% on In, 30% on Pt"], "r²SCAN+rVV10 with spin–orbit coupling": ["0.39 (×2): filled", "0.57 (×2): filled", "1.18 (×2): empty"]}, "charge_correction_eV": 0.68, "nearest_atoms": ["In 0.00 0.00 1.33", "Pt 0.00 -2.26 0.08", "Pt -1.95 1.13 0.08", "Pt 1.95 1.13 0.08", "Se -1.82 -1.05 -1.16", "Se 1.82 -1.05 -1.16", "Se 0.00 2.10 -1.16", "Se 3.77 0.02 1.33", "Se -1.90 3.25 1.33", "Se 1.87 -3.27 1.34", "Se 1.90 3.25 1.33", "Se -3.77 0.02 1.34", "Se -1.87 -3.27 1.34"], "next_states_found": [{"higher_by_eV": {"HSE06": 0.22}, "net_spin_μB": 2, "structure": "One In lies 0.41 Å outwards and 0.08 Å sideways from a site of Se, with 3 Pt at 2.67 and 2.77 (×2) Å."}]}, {"charge": -2, "method": "HSE06", "net_spin_μB": 1, "structure": "One In lies 0.27 Å outwards from a site of Se, with 3 Pt at 2.67 Å.", "largest_moments_μB": ["In 0.44", "Pt 0.10", "Pt 0.10", "Pt 0.10", "Se 0.07", "Se 0.07", "Se 0.07"], "Bader_charges_e": ["In +0.72"], "one_electron_levels_in_the_gap_eV": {"HSE06": ["0.68 (×2): up, filled, 71% on Se, 25% on Pt", "0.87: up, filled, 42% on Se, 33% on In, 25% on Pt", "0.86 (×2): down, filled, 68% on Se, 27% on Pt, 5% on In", "1.82: down, empty, 35% on Se, 33% on In, 32% on Pt"], "r²SCAN+rVV10 with spin–orbit coupling": ["0.51: filled", "0.58: filled", "0.67: filled", "0.78 (×2): filled", "1.33: empty"]}, "charge_correction_eV": 2.97, "nearest_atoms": ["In 0.00 0.00 1.59", "Pt 1.90 1.10 0.05", "Pt 0.00 -2.19 0.06", "Pt -1.90 1.10 0.05", "Se 1.80 -1.04 -1.19", "Se -1.80 -1.04 -1.19", "Se 0.00 2.08 -1.19", "Se -1.88 3.22 1.29", "Se 3.73 0.02 1.29", "Se 1.88 3.22 1.29", "Se -3.73 0.02 1.29", "Se 1.85 -3.24 1.30", "Se -1.85 -3.24 1.30"]}], "lowest_neutral_shapes_of_the_search": [{"method": "r²SCAN+rVV10, roughly, in the small cell", "above_the_lowest_eV": 0.0, "net_spin_μB": 3, "structure": "One In lies 0.43 Å outwards from a site of Se, with 3 Pt at 2.75 Å."}, {"method": "r²SCAN+rVV10, roughly, in the small cell", "above_the_lowest_eV": 0.09, "net_spin_μB": 1, "structure": "One In lies 0.19 Å outwards from a site of Se, with 3 Pt at 2.62 and 2.67 (×2) Å."}, {"method": "r²SCAN+rVV10, roughly, in the small cell", "above_the_lowest_eV": 0.1, "net_spin_μB": 1, "structure": "One In lies 0.74 Å outwards and 0.07 Å sideways from a site of Se, with 3 Pt at 2.91 (×2) and 3.00 Å."}, {"method": "r²SCAN+rVV10, roughly, in the small cell", "above_the_lowest_eV": 0.72, "net_spin_μB": 1, "structure": "One Pt lies 1.67 Å along the normal and 0.24 Å sideways from a site of Pt, with 3 Se at 2.40 (×2) and 2.43 Å and 1 In at 2.62 Å. From it, that site's other neighbours are 2 Se at 3.92 Å. One In lies 0.88 Å along the normal and 0.82 Å sideways from a site of Pt, with 3 Pt at 2.62, 3.03 and 3.05 Å and 2 Se at 2.76 Å. A site of Se is empty, and around it Pt–Pt is 3.60 Å, against 3.68 Å in the perfect sheet. Those two sites are 2.51 Å apart."}], "run_times": ["r²SCAN+rVV10 single point in our DFT code (36 atoms): 16 s on 4 vCPUs (AMD EPYC).", "r²SCAN+rVV10 rough relaxations of the search, up to eight in turn, in our DFT code, 24 runs (36 atoms): 58 to 2,522 s each on 4 vCPUs (AMD EPYC 9755).", "relaxations with a learned potential, and not DFT (36 atoms): 6 s on one shared H100.", "relaxations with the learned potential PET-MAD, and not DFT (36 atoms): 89 s on 16 vCPUs (AMD EPYC).", "r²SCAN+rVV10 single point in our DFT code, 7 runs (75 atoms): 33 to 206 s each on 16 vCPUs (AMD EPYC, AMD EPYC 9755, Intel Xeon Platinum 8259CL).", "r²SCAN+rVV10 relaxation in our DFT code, 16 runs (75 atoms): 105 to 421 s each on 16 vCPUs (AMD EPYC 9755, Intel Xeon 6975P-C).", "HSE06 single point in our DFT code (75 atoms): 15 s on one H200.", "HSE06 relaxation in our DFT code, 21 runs (75 atoms): 11 to 35 s each on one H100.", "HSE06 search for a lower electronic state in our DFT code, 6 runs (75 atoms): 26 to 35 s each on one H100.", "r²SCAN+rVV10 search for a lower electronic state in our DFT code, 6 runs (75 atoms): 312 to 558 s each on 16 vCPUs (AMD EPYC 9755, Intel Xeon 6975P-C).", "screened hybrid single point in our DFT code (75 atoms): 23 s on one H200.", "screened hybrid single point with a search for a lower electronic state in our DFT code, 5 runs (75 atoms): 43 to 100 s each on one H100.", "rev-vdW-DF2 single point in our DFT code (75 atoms): 21 s on 16 vCPUs (AMD EPYC).", "rev-vdW-DF2 relaxation with a search for a lower electronic state in our DFT code, 5 runs (75 atoms): 57 to 250 s each on 16 vCPUs (AMD EPYC 9755, Intel Xeon 6975P-C).", "r²SCAN+rVV10 spin–orbit single point in our DFT code (75 atoms): 12 s on one H100.", "r²SCAN+rVV10 spin–orbit single point with a search for a lower electronic state in our DFT code, 5 runs (75 atoms): 20 to 39 s each on one H100.", "r²SCAN+rVV10 single point in our DFT code (192 atoms): 16 s on one H200.", "r²SCAN+rVV10 relaxation in our DFT code, 5 runs (192 atoms): 22 to 36 s each on one H100."]}